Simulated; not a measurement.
{"formula": "CaFe3(CO3)4", "space_group": "R3", "property": "surface energy and band edges", "of": {"face": "(0 1 -1 2)", "terminations": ["half a plane of O, with FeCO (out of FeC2O) at 0.49 Å, O at 0.96 Å, 2 O at 1.78 Å, FeCO at 2.14 Å, FeCO at 2.42 Å, O at 2.59 Å, O at 2.85 Å, 2 O at 3.57 Å and O at 3.98 Å beneath it as cut", "O, with Ca at 0.47 Å, C (out of FeC2O) at 0.62 Å, O at 0.71 Å, half a plane of O at 1.14 Å and O at 1.84 Å beneath it as cut"]}, "method": {"name": "r²SCAN+U (U = 2.5 eV on Fe) on a slab", "program": "dft"}, "notes": ["The cut isn't flat, but goes round some atoms.", "The cut breaks 10.2 Fe–O (2.06 to 2.24 Å) and 6.8 Ca–O (2.41 to 2.97 Å) bonds per nm², for the two new faces together.", "The slab's two sides differ, so its energy and stress are their means, and any pair of numbers is in the order of the terminations.", "With a U, the d or f electrons at a face may have several states, and no other was sought.", "The slab is bare and stoichiometric. A learned potential (PET-OMat) chose its cut.", "The remaining notes are on the crystal's structure and ground state.", "In our tests on oxides, the gap in r²SCAN with a U missed measured ones by 0.5 eV on average, and was about as often too wide as too narrow.", "r²SCAN+U can choose the wrong magnetic order, or give one to a crystal that really has none.", "With a U, an order of the d orbitals can distort a crystal far more than it really does."], "caution": "Some of these results are doubtful; see the notes after them.", "structure": {"cell": {"a": 9.598, "c": 7.982}, "sites": [["Ca", "3a", 0, 0, 0], ["Fe", "9b", 0.0066, 0.5422, 0.0175], ["C", "3a", 0, 0, 0.519], ["C", "9b", 0.1264, 0.3337, 0.8533], ["O", "9b", 0.0151, 0.6, 0.5403], ["O", "9b", 0.1288, 0.4531, 0.4991], ["O", "9b", 0.1346, 0.1331, 0.5192], ["O", "9b", 0.1405, 0.4733, 0.8568]], "relaxed_in": "r²SCAN+U (U = 2.5 eV on Fe)", "starting_structure": "a calculated one from the Alexandria database", "slab": {"atoms": 120, "thickness_A": 21.6, "surface_cell": {"a": 6.15, "b": 9.6, "gamma": 90.0}}}, "values": {"mean_surface_energy_J_per_m2": null, "ionisation_energy_eV": null, "electron_affinity_eV": null}, "ground_state": {"method": "r²SCAN+U", "program": "dft", "energy_above_hull_meV_per_atom": 18, "magnetic_order": "antiferromagnetic"}, "notes_on_the_results": {"notes": ["Those differ slightly, which adds to the error of any difference between the runs, and can by itself fail a check.", "As cut, the slab has an electric field inside, from a polar cut or from charge that passes between its sides, and it wasn't relaxed. Another termination of this face needn't have one. Such a field tilts a slab's levels, and makes its energy depend on its thickness. Its electrons may also have filled other orbitals than the crystal's, which can itself give a field. So its figures are unreliable, and none is given as a value.", "The remaining notes are on the crystal's structure and ground state.", "The crystal's relaxation began in space group R32 with 20 atoms in the primitive cell, and didn't keep that symmetry."], "on_the_method": {"known_error": "None applies, since it gives no value."}}, "run_times": {"this_property": ["The learned potential PET-OMat, first guess at the structure, which DFT may not use (40 atoms): 14 s on 4 vCPUs (AMD EPYC).", "The learned potential PET-OMat, screening and relaxations of candidate slabs, 7 runs: from 12 s (at most 96 atoms) to 13 min (at most 200 atoms, 8 faces) on 16 vCPUs, summing to 42 min.", "r²SCAN+U single point, 7 runs (spin-polarised): from 32 s (40 atoms, 45 k-points) to 8.7 min (120 atoms, 12 k-points, cell with vacuum) on 16 vCPUs, summing to 24 min.", "r²SCAN+U single point, 3 runs (320 atoms, 4 k-points, spin-polarised, cell with vacuum): 15 to 22 min each on 32 vCPUs, summing to 56 min.", "r²SCAN+U single point, with its SCF unconverged (120 atoms, 12 k-points, spin-polarised, cell with vacuum): 53 min on 16 vCPUs (AMD EPYC).", "r²SCAN+U single point, with its SCF unconverged, 8 runs (spin-polarised, cell with vacuum): from 60 min (240 atoms, 4 k-points) to 6.0 h (320 atoms, 4 k-points) on 32 vCPUs, summing to 19 h.", "r²SCAN+U single point (120 atoms, 12 k-points, spin-polarised, cell with vacuum): 75 min on 32 vCPUs (Intel Xeon).", "r²SCAN+U single point, out of memory, 4 runs (spin-polarised, cell with vacuum): from 21 s (120 atoms, 54 k-points) to 61 s (320 atoms, 4 k-points) on 32 vCPUs, summing to 2.6 min.", "r²SCAN+U single point with band energies, 2 runs (40 atoms, bands at 1 k-point, spin-polarised): 24 s (24 k-points) and 27 s (12 k-points) on 16 vCPUs (Intel Xeon).", "HSE06 single point with band energies (40 atoms, 12 k-points, bands at 5 k-points, spin-polarised): 2.5 min on 16 vCPUs (AMD EPYC).", "Together these used 707 vCPU-hours.", "These runs were for 10 cuts of its faces together."]}}